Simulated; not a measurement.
{"formula": "In3UPu2Te6", "space_group": "C2/m", "property": "electric field gradients and quadrupole couplings", "method": {"name": "r²SCAN+rVV10", "program": "dft", "known_error": "In our tests on 74 crystals, none a known magnet or with a U, 83 quadrupole couplings lay typically 10% from the measured ones, but small ones can be far off, and in four salts with nearly degenerate d orbitals Fe's Mössbauer splittings were mostly 1.6 to 3 times too large."}, "notes": ["The gradients are for atoms at rest. Vzz is the tensor's principal value of largest size. A coupling is the size of eQVzz/h, for the isotope's tabulated quadrupole moment Q (Stone, IAEA, INDC(NDS)-0833, 2021). A site's number counts its element's sites in the structure's order.", "Spin–orbit coupling is left out, which can move the gradients at and beside In, U, Pu and Te. In our tests it moved some heavy elements' by next to nothing, and Bi's in Bi₂Se₃ by over half.", "The remaining notes are on the crystal's structure and ground state.", "A partly filled 5f shell has several states in r²SCAN, and a calculation can end in one that is up to 0.1 eV per atom above the lowest, with another gap and another ranking of the magnetic orders.", "The ground state's moments on uranium and plutonium are the spins alone, without the orbital moments that spin–orbit coupling brings. The real moments on uranium and plutonium, and their order, may be quite different, or they may vanish.", "Spin–orbit coupling, which is left out, splits the 5f bands of uranium and plutonium, and may change the band gap markedly.", "r²SCAN+rVV10 can choose the wrong magnetic order, or give one to a crystal that really has none."], "caution": "Some of these results are doubtful; see the notes after them.", "values": {"sites": {"In1": {"Vzz_1e21_V_per_m2": 0.52, "asymmetry": 0.89, "Vzz_axis": "at 80° to its shortest bond (to Te)", "isotope": "115In", "quadrupole_coupling_size_MHz": 9.7, "highest_NQR_line_MHz": 1.51}, "In2": {"Vzz_1e21_V_per_m2": -0.51, "asymmetry": 0.19, "Vzz_axis": "at 44° to its shortest bond (to Te)", "isotope": "115In", "quadrupole_coupling_size_MHz": 9.59, "highest_NQR_line_MHz": 1.59}, "U": {"Vzz_1e21_V_per_m2": null}, "Pu": {"Vzz_1e21_V_per_m2": null}, "Te1": {"Vzz_1e21_V_per_m2": 6.74, "asymmetry": 0.28}, "Te2": {"Vzz_1e21_V_per_m2": 7.01, "asymmetry": 0.45}}}, "structure": {"cell": {"a": 7.74, "b": 13.435, "c": 8.419, "beta": 107.89}, "sites": [["In", "2a", 0, 0, 0], ["In", "4g", 0, 0.3335, 0], ["U", "2d", 0, 0.5, 0.5], ["Pu", "4h", 0, 0.1665, 0.5], ["Te", "4i", 0.2426, 0, 0.7254], ["Te", "8j", 0.2419, 0.3337, 0.7262]], "relaxed_in": "r²SCAN+rVV10", "starting_structure": "a calculated one from the Alexandria database"}, "ground_state": {"method": "r²SCAN+rVV10", "program": "dft", "energy_above_hull_meV_per_atom": 64, "magnetic_order": "antiferromagnetic"}, "notes_on_the_results": {"notes": ["In 10²¹ V/m², Vzz comes out as +1.34 (asymmetry 0.19) at U and −7.3 (asymmetry 0.92) at Pu. That isn't given as a value, since the f shell may be partly filled, and this calculation can't be relied on for which of its orbitals are filled.", "By Löwdin's projections, In1's p orbital along the axis of Vzz holds 0.36 electrons, and the two across it 0.37 each on average; In2's p orbital along the axis of Vzz holds 0.38 electrons, and the two across it 0.36 each on average. These counts move charge from anions to cations, so they compare only between sites with like neighbours, and to about 0.03 electron. In our tests an imbalance of under 0.2 electron followed the gradient poorly.", "The gradients are those of the magnetic state, whose order, uneven filling of the orbitals or slight distortion can give a site a gradient or an asymmetry that the structure's symmetry forbids. Where it makes a site's atoms differ, the largest is given. Vzz runs from −0.96 to +1.34 at U and from −7.30 to −6.68 at Pu. An NQR line leaves out the hyperfine field of that order, which would split it.", "Where the asymmetry is near 1, Vzz's sign and axis say little.", "The remaining notes are on the crystal's structure and ground state.", "In its magnetic order, a distortion shifts atoms by up to 0.01 Å, which is averaged out in the structure that is given.", "In r²SCAN+rVV10, a gap as narrow as this crystal's is often half the real one, or less."]}, "run_times": {"this_property": ["r²SCAN+rVV10 single point with electric field gradients (24 atoms, 54 k-points, spin-polarised): 9.9 min on 16 vCPUs (Intel Xeon).", "r²SCAN+rVV10 single point (24 atoms, 54 k-points, spin-polarised): 11 min on 16 vCPUs (Intel Xeon).", "Together these used 5.5 vCPU-hours."]}}